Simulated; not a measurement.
{"formula": "SrAl2", "space_group": "Imma", "property": "electron–phonon coupling and superconductivity", "method": {"name": "Harmonic phonons and their coupling to the electrons by linear response in r²SCAN, without spin–orbit coupling, and then the isotropic Eliashberg equations, with an assumed μ* of 0.13, the conventional value (arXiv:cond-mat/9604124), which we take at the phonons' root mean square energy", "program": "our DFT code", "known_error": "In our tests on 39 superconductors it gave 0.3 to 5.5 times the measured transition temperature, and typically 1.3 times, on 20 its λ was typically 1.5 times the value inferred from experiment, and a few metals that hardly superconduct, or don't, got transitions of up to 12 K."}, "notes": ["The mesh of phonons stands for a supercell 12 Å wide. The electrons' smearing of 0.4 eV, with which the phonons were calculated, can hide a weak charge-density wave. For the sums over the Fermi surface, the phonons and their coupling were interpolated onto a much denser mesh.", "With an eighth of the points on the mesh for the Fermi surface, λ comes out within 1%. The full mesh's density of states is within 3% of the converged one. The phonons' own mesh wasn't refined. At q = (0, 0.5, 0.5) and q = (0.5, 0.5, 0) in the reciprocal axes of the cell that is given, where a distortion would double the primitive cell, the phonons are merely interpolated, so an instability there could be missed.", "A transition temperature of zero means that none was found down to 0.1 K."], "caution": "Some of these results are doubtful; see the notes after them.", "structure": {"cell": {"a": 4.805, "b": 7.934, "c": 7.906}, "sites": [["Sr", "4e", 0, 0.25, 0.0509], ["Al", "8h", 0, 0.0691, 0.6609]], "relaxed_in": "r²SCAN", "starting_structure": "a calculated one from the Materials Project"}, "values": {"electron_phonon_coupling_lambda": 0.14, "lambda_by_the_element_that_moves": {"Sr": 0.04, "Al": 0.1}, "three_lowest_branches_share_of_lambda_percent": 20, "most_strongly_coupled_share_of_the_zone_that_gives_half_of_lambda_percent": 29, "superconducting_temperature_K": 0.0, "superconducting_temperature_at_other_mu_star_K": {"0.10": 0, "0.16": 0}, "superconducting_temperature_anisotropic_K": 0.0, "sommerfeld_coefficient_with_phonon_enhancement_mJ_per_K2_per_mol_of_formula_units": 1.3, "states_of_both_spins_at_fermi_level_per_eV_per_atom": 0.16, "plasma_energy_eV": 2.4, "root_mean_square_fermi_speed_1e6_m_per_s": 0.59, "coupling_weighted_logarithmic_mean_phonon_energy_meV": 20, "coupling_weighted_root_mean_square_phonon_energy_meV": 24, "lambda_times_mean_square_phonon_energy_meV2": 84, "phonon_energy_below_which_half_of_lambda_lies_meV": 23, "highest_phonon_energy_meV": 38}, "ground_state": {"method": "r²SCAN", "program": "our DFT code", "energy_above_hull_meV_per_atom": 0, "magnetic_order": "none"}, "notes_on_the_results": {"notes": ["The density of states is averaged over much less than 0.1 eV, and a mean over that range differs from it.", "The remaining notes are on the crystal's structure and ground state.", "Only estimates put some other structures of this formula higher, so one may still be lower. They rest partly on a stored DFT result in VASP's r²SCAN, shifted by a fit to the scale of our DFT code's r²SCAN, and partly on a structure that a learned potential relaxed, and DFT didn't."]}, "run_times": {"this_property": ["Our DFT code, r²SCAN single point, 2 runs (6 atoms): 4 s (75 k-points) and 8 s (720 k-points) on 4 vCPUs (AMD EPYC).", "Our DFT code, r²SCAN relaxation (6 atoms, 256 k-points, 4 steps): 9 s on 4 vCPUs (AMD EPYC).", "Our DFT code, r²SCAN DFPT electron–phonon coupling with its ground state, Boltzmann resistivity and Eliashberg equations (6 atoms, 432 k-points, 16-point q-mesh, 8,192-point fine k- and q-mesh): 14 min on 60 vCPUs (Intel Xeon).", "Together these used 14 vCPU-hours."]}}